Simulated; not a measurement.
{"formula": "C14H10N6S4Zn", "space_group": "P2_12_12", "property": "point defect", "of": {"defect": "H vacancy", "site": ["H", "4c", 0.217, 0.2228, 0.9279]}, "method": {"name": "r²SCAN+rVV10 supercell at one k-point, searched from several starting structures in PBEsol, corrected for its size, and set against HSE06's band edges", "program": "VASP 6.6.1, with our DFT code for the band edges and the permittivity, and pydefect 0.10.1 for the correction"}, "caution": "Some of these results are doubtful; see the notes after them.", "values": {"host_band_gap_eV": 2.63, "stable_charges": [1, 0, -1], "transition_levels": [{"charges": "+1/0", "above_valence_band_eV": 0.71, "below_conduction_band_eV": 1.93}, {"charges": "0/-1", "above_valence_band_eV": 1.14, "below_conduction_band_eV": 1.5}], "formation_energy_with_fermi_level_at_valence_band_top_eV": {"+1": 0.94, "0": 1.65, "-1": 2.79}, "formation_energy_with_fermi_level_in_mid_gap_eV": 1.47, "growth_for_these_energies": {"chemical_potentials_from_elements_at_0_K_eV": {"H": -0.48}, "in_equilibrium_with": ["the phases into which the crystal would decompose, in its place", "elemental C", "solid C₃H₆N₆", "solid (NH₄)₂S₅ from the Materials Project", "solid (NH₄)₂S from OQMD"]}, "unpaired_electrons": {"+1": 0, "0": 1, "-1": 0}, "capture_of_a_carrier": {"charge_before": 0, "captures": "electron", "zero_phonon_line_eV": 1.49, "relaxation_energy_eV": 1.19, "mean_phonon_energy_meV": 51, "huang_rhys_factor": null, "classical_barrier_to_nonradiative_capture_eV": 0.02, "emission_peak_if_radiative_eV": null, "emission_width_at_300_K_eV": null}}, "structure": {"cell": {"a": 12.85, "b": 12.652, "c": 5.391}, "sites": [["Zn", "2a", 0, 0, 0.1842], ["C", "4c", 0.0343, 0.3807, 0.132], ["C", "4c", 0.0365, 0.4551, 0.9413], ["C", "4c", 0.0817, 0.8233, 0.8363], ["C", "4c", 0.1022, 0.2967, 0.1247], ["C", "4c", 0.109, 0.4448, 0.7505], ["C", "4c", 0.17, 0.0547, 0.5684], ["C", "4c", 0.1766, 0.3604, 0.7536], ["N", "4c", 0.047, 0.8834, 0.9802], ["N", "4c", 0.1107, 0.0511, 0.4029], ["N", "4c", 0.1705, 0.2893, 0.9375], ["H", "4c", 0.0225, 0.6151, 0.2801], ["H", "4c", 0.1033, 0.2334, 0.2596], ["H", "4c", 0.1153, 0.5029, 0.6039], ["H", "4c", 0.217, 0.2228, 0.9279], ["H", "4c", 0.2362, 0.3465, 0.6144], ["S", "4c", 0.1294, 0.7381, 0.6433], ["S", "4c", 0.2468, 0.5581, 0.206]], "relaxed_in": "r²SCAN+rVV10", "starting_structure": "a measured one from the Crystallography Open Database"}, "ground_state": {"method": "r²SCAN+rVV10", "program": "our DFT code", "energy_above_hull_meV_per_atom": 227, "magnetic_order": "none"}, "notes_on_the_results": {"notes": ["Charges from +3 to −1 were calculated, in a supercell of 140 atoms whose images lie 10.8 Å apart. There, at one mean-value k-point, away from Γ, VASP relaxed eleven defect structures with PBEsol, and then, with r²SCAN+rVV10, the best at each charge that the defect held. A relaxation stops, often at its first step in the second functional, once it is predicted to gain under 4 meV more in the first or 8 meV in the second, and that gain is counted. One that runs out of steps may have up to 50 meV left. The size correction (after Kumagai and Oba) uses a static permittivity of 5.1 to 5.4 by axis. Of the five sites that H has, only three were calculated.", "Aligned by the mean electrostatic potential, HSE06's valence-band top lies 0.40 eV below r²SCAN+rVV10's, and its conduction-band bottom 0.36 eV above r²SCAN+rVV10's, whose gap is 1.86 eV with the supercell's settings. Unless it is said below, a deep level stays put while those edges move, so its depth changes by that edge's shift.", "At a charge of +1, one S atom nearby moves 1.3 Å towards the site, and then has 1 C at 1.70 Å and 1 N at 1.75 Å. At a charge of 0, with one unpaired electron and 82% of the atoms' spin on two N and one S, its nearest N (at first 1.03 Å away) moves about 0.05 Å inwards. At a charge of −1, its nearest N (at first 1.03 Å away) moves by under 0.05 Å on average.", "By these energies the crystal can't form from H₂ and N₂ at 1000 K and 1 bar (−0.71 eV for H and −1.03 eV for N), so, of the growths that its competing phases allow, the one that needs the least of those gases is taken, whether or not it is the best. These energies put the crystal 227 meV per atom above its competing phases of other formulas, so it is taken as level with them, which narrows the chemical potentials' range or fixes them.", "At a charge of 0 the defect can capture an electron from the conduction-band bottom, which frees 1.49 eV. The atoms then move, by 7.2 amu^½ Å in mass-weighted distance, and give 1.19 eV to phonons, so the emission peaks at 0.30 eV. Of that relaxation, 0.14 eV is the correction for the cell's size, mostly for the ions' polarisation beyond it. The motion and its forces are only those within the cell. By the forces that set off that motion, the phonons' mean energy is 51 meV, and so the Huang–Rhys factor is 23. That makes the band 0.58 eV wide at half its height in the cold, and 0.67 eV at 300 K. The two states' parabolas cross 0.02 eV up, which is the classical barrier to capture without light. Any error in HSE06's gap passes into these energies. Stiff modes rule the phonons' mean energy, and far softer ones the atoms' motion, so that Huang–Rhys factor can't be trusted. By these energies so much of what the capture frees goes to phonons that it would hardly give light, so its peak and width are only for information. The electron is taken from its band's edge, though by this method it first traps itself in this crystal, by perhaps 0.39 eV, which would lower the zero-phonon line by as much. In our tests in GaN, this method's emission peaks were 0.15 to 0.9 eV too low.", "It didn't settle on every site, so a lower one may have been missed. Not every starting structure settled in the search for a distortion that traps a hole at a charge of −1, so a lower state at a charge of 0 may have been missed.", "These further numbers aren't settled. At a charge of 0 the search for a trapped hole found one that is bound by 1.64 eV, but its level reached the gap's other edge, where this method can't follow it. The distortion that traps the hole costs 0.87 eV, so that its light would peak at 0.12 eV.", "No growth is in equilibrium with so unstable a crystal. Its own atoms' chemical potentials are on average 0.23 eV higher than those that are used, and one element's may be many times that, which would shift the formation energies, but not the levels.", "Only the nearest neighbours are listed, so longer bonds may be left out. HSE06 often makes so wide a gap too narrow, by a few tenths of an eV or, in the widest, by over 2 eV, so levels may lie further from one edge or both than is given, and one just inside the true gap may be missed. The edges' error also passes into the formation energies of charged states, and of those with a shallow or localised carrier.", "The remaining notes are on the crystal's structure and ground state.", "In our tests on crystals of molecules, so narrow a gap in r²SCAN+rVV10 was typically 25 to 40% narrower than HSE06's, which may itself be too narrow."], "on_the_method": {"known_error": "This sort of defect wasn't checked systematically, but donors' levels deeper than 0.1 eV were 0.4 eV from measured ones on average, and anion vacancies' 0.6 eV; formation energies were 0.5 eV off for Schottky and Frenkel pairs, nearly all in halides, and a like calculation of neutral oxygen vacancies was 0.8 eV off."}}, "run_times": {"this_property": ["Our DFT code, r²SCAN single point, 2 runs (70 atoms): 8 s (12 k-points) and 15 s (40 k-points) on 16 vCPUs (AMD EPYC).", "Our DFT code, r²SCAN single point with band energies, 3 runs (70 atoms): from 13 s (12 k-points, bands at 17 k-points) to 38 s (12 k-points, bands at 52 k-points) on 16 vCPUs (AMD EPYC), summing to 68 s.", "Our DFT code, HSE06 single point with band energies (70 atoms, 8 k-points, bands at 1 k-point): 3.1 min on 32 vCPUs (Intel Xeon).", "Our DFT code, r²SCAN DFPT Γ-point phonons, permittivity and Born charges with their ground state (70 atoms, 24 k-points, further k-points of its own for the field's response): 5.0 min on 16 vCPUs (AMD EPYC).", "pydefect, finite-size charge corrections, 31 runs: 2 to 10 s each on 4 vCPUs, summing to 2.0 min.", "Its runs, timed or not, include those on the perfect crystal, and any on an element, but not those behind its hull of competing phases."]}}